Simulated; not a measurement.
{"formula": "SnS2", "space_group": "R-3m", "property": "point defect", "of": {"defect": "Al on Sn's site", "site": ["Sn", "6c", 0, 0, 0.4445]}, "method": {"name": "HSE06 supercell at one k-point, with the atoms held where r²SCAN+rVV10 left them after a search in PBEsol, and corrected for its size", "program": "VASP 6.6.1, with our DFT code for the band gap and the permittivities, and pydefect 0.10.1 for the correction", "known_error": "Only two deep acceptors' levels were checked, which were 0.06 and 0.13 eV deeper than measured; it binds localised holes less deeply than our study in r²SCAN, by up to 2 eV in the widest gaps."}, "notes": ["Charges from +1 to −1 were calculated, in a supercell of 63 atoms whose images lie 9.7 Å apart. There, at one mean-value k-point, away from Γ, VASP relaxed eleven defect structures with PBEsol, and then, with r²SCAN+rVV10, the best at each charge that the defect held. A relaxation stops, often at its first step in the second functional, once it is predicted to gain under 4 meV more in the first or 8 meV in the second, and that gain is counted. One that runs out of steps may have up to 50 meV left. The size correction (after Kumagai and Oba) uses a static permittivity of 5.6 to 16.9 by axis. Of two sites it is on the one that is lowest at a charge of −1, by 0.03 eV in PBEsol. Its other charges were started only there, and on another site its levels may differ.", "VASP then ran HSE06 on four of the defect's structures and on the perfect cell, with the atoms held. Those are the states that were stable in r²SCAN or might become so, and the hybrid hasn't tested any other charge. The valence-band top is the perfect cell's highest level, moved by r²SCAN's step from its k-point to the true top, and the gap of 2.3 eV is HSE06's by our DFT code. These values leave out spin–orbit coupling, which hardly changes the ground state's gap.", "This Al has no valence electron left to give once the defect's charge is −1, so at +1 the further holes are on the host's atoms. Only the nearest neighbours are listed, so longer bonds may be left out.", "The remaining notes are on the crystal's structure and ground state.", "The gap in r²SCAN+rVV10 is typically 20 to 30% too narrow, by our tests."], "values": {"host_band_gap_eV": 2.27, "stable_charges": [1, -1], "further_charges_may_be_stable": true, "transition_levels": [{"charges": "+1/-1", "above_valence_band_eV": 0.63, "below_conduction_band_eV": 1.63}]}, "structure": {"cell": {"a": 3.661, "c": 53.699}, "sites": [["Sn", "3a", 0, 0, 0], ["Sn", "6c", 0, 0, 0.4445], ["S", "6c", 0, 0, 0.1385], ["S", "6c", 0, 0, 0.2494], ["S", "6c", 0, 0, 0.3606]], "relaxed_in": "r²SCAN+rVV10", "starting_structure": "a calculated one from the Materials Cloud three-dimensional crystals database, as copied in the data set Massive Atomic Diversity"}, "ground_state": {"method": "r²SCAN+rVV10", "program": "our DFT code", "energy_above_hull_meV_per_atom": 0, "magnetic_order": "none"}, "notes_on_the_results": {"notes": ["As the Fermi level rises through the gap, the defect's charge goes from +1 to −1. (+1/−1) lies 0.63 eV above the valence-band top and 1.63 eV below the conduction-band bottom. It takes more than one electron at once, but there the charge 0 lies 0.02 eV higher, so near that a negative U isn't shown.", "Counting from the valence-band top, the study from r²SCAN+rVV10's energies, in the same gap, has (+1/0) unsettled at 0.35 eV; (0/−1) at 0.69 eV. That study's energy at a charge of 0 isn't plain r²SCAN's, whose self-interaction tends to spread a carrier. The trapped hole's energy is taken from its orbital, as calculated in the same structure without that carrier.", "At a charge of −1, it has 6 S at 2.46 Å, where Sn had 6 S at 2.57 Å. At a charge of +1, it has 6 S at 2.29 to 2.55 Å, where Sn had 6 S at 2.57 Å, and lies 0.4 Å off the site, and 2 S atoms have moved 0.7 to 0.8 Å towards the defect's site, and two S have formed a bond of 2.19 Å.", "With self-interaction taken out, the study in r²SCAN traps a hole 0.69 eV from the valence-band top, at a charge of 0. Methods can differ by half an eV or more on such a carrier, even on one structure."]}, "run_times": {"this_property": ["Our DFT code, r²SCAN single point, 2 runs (9 atoms): 4 s (49 k-points) and 8 s (200 k-points) on 4 vCPUs (AMD EPYC).", "Our DFT code, r²SCAN single point with band energies, 3 runs (9 atoms): from 6 s (49 k-points, bands at 28 k-points) to 8 s (49 k-points, bands at 39 k-points) on 4 vCPUs (AMD EPYC), summing to 21 s.", "Our DFT code, HSE06 single point with band energies (9 atoms, 49 k-points, bands at 2 k-points): 26 s on 16 vCPUs (AMD EPYC).", "Our DFT code, r²SCAN DFPT Γ-point phonons, permittivity and Born charges with their ground state (9 atoms, 100 k-points, further k-points of its own for the field's response): 23 s on 16 vCPUs (AMD EPYC).", "pydefect, finite-size charge corrections, 18 runs: 2 to 5 s each on 4 vCPUs, summing to 58 s.", "Its runs, timed or not, include those on the perfect crystal, and the semilocal search for the defect's structures."]}}